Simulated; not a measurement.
{"formula": "LaErS3", "space_group": "P2_1/m", "property": "electric field gradients and quadrupole couplings", "method": {"name": "r²SCAN", "program": "our DFT code", "known_error": "In our tests on 74 crystals, 83 quadrupole couplings of various elements lay typically 10% from the measured ones, and within 25% four times in five, though small ones can be far off."}, "notes": ["The gradients are for atoms at rest. Vzz is the tensor's principal value of largest size. A coupling is the size of eQVzz/h, for the isotope's tabulated quadrupole moment Q (Stone, IAEA, INDC(NDS)-0833, 2021). A site's number counts its element's sites in the structure's order.", "Any hyperfine field from the 4f moments of Er is left out.", "The remaining notes are on the crystal's structure and ground state.", "Er is calculated as trivalent, with its 4f electrons held in the core, so their moment and levels are left out. Its PAW file is pslibrary's, regenerated with an added f projector that was set by agreement with VASP."], "caution": "Some of these results are doubtful; see the notes after them.", "values": {"sites": {"La1": {"Vzz_1e21_V_per_m2": 7.34, "asymmetry": 0.01, "Vzz_axis": "at 79° to its shortest bond (to S)", "isotope": "139La", "quadrupole_coupling_size_MHz": 36.5, "highest_NQR_line_MHz": 7.83}, "La2": {"Vzz_1e21_V_per_m2": 2.89, "asymmetry": 0.14, "Vzz_axis": "at 46° to its shortest bond (to S)", "isotope": "139La", "quadrupole_coupling_size_MHz": 14.4, "highest_NQR_line_MHz": 3.07}, "La3": {"Vzz_1e21_V_per_m2": -5.57, "asymmetry": 0.8, "Vzz_axis": "at 24° to its shortest bond (to S)", "isotope": "139La", "quadrupole_coupling_size_MHz": 27.7, "highest_NQR_line_MHz": 5.53}, "La4": {"Vzz_1e21_V_per_m2": 8.57, "asymmetry": 0.54, "Vzz_axis": "at 87° to its shortest bond (to S)", "isotope": "139La", "quadrupole_coupling_size_MHz": 42.7, "highest_NQR_line_MHz": 8.87}, "Er1": {"Vzz_1e21_V_per_m2": null}, "Er2": {"Vzz_1e21_V_per_m2": null}, "Er3": {"Vzz_1e21_V_per_m2": null}, "Er4": {"Vzz_1e21_V_per_m2": null}, "S1": {"Vzz_1e21_V_per_m2": -2.0, "asymmetry": 0.45, "isotope": "33S", "quadrupole_coupling_size_MHz": 3.36, "highest_NQR_line_MHz": 1.74}, "S2": {"Vzz_1e21_V_per_m2": -2.82, "asymmetry": 0.47, "isotope": "33S", "quadrupole_coupling_size_MHz": 4.73, "highest_NQR_line_MHz": 2.45}, "S3": {"Vzz_1e21_V_per_m2": 2.18, "asymmetry": 0.7, "isotope": "33S", "quadrupole_coupling_size_MHz": 3.66, "highest_NQR_line_MHz": 1.98}, "S4": {"Vzz_1e21_V_per_m2": -3.09, "asymmetry": 0.56, "isotope": "33S", "quadrupole_coupling_size_MHz": 5.19, "highest_NQR_line_MHz": 2.72}, "S5": {"Vzz_1e21_V_per_m2": 3.22, "asymmetry": 1.0, "isotope": "33S", "quadrupole_coupling_size_MHz": 5.4, "highest_NQR_line_MHz": 3.12}, "S6": {"Vzz_1e21_V_per_m2": -1.36, "asymmetry": 0.64, "isotope": "33S", "quadrupole_coupling_size_MHz": 2.28, "highest_NQR_line_MHz": 1.22}, "S7": {"Vzz_1e21_V_per_m2": -3.63, "asymmetry": 0.33, "isotope": "33S", "quadrupole_coupling_size_MHz": 6.09, "highest_NQR_line_MHz": 3.1}, "S8": {"Vzz_1e21_V_per_m2": -3.76, "asymmetry": 0.31, "isotope": "33S", "quadrupole_coupling_size_MHz": 6.32, "highest_NQR_line_MHz": 3.21}, "S9": {"Vzz_1e21_V_per_m2": 1.73, "asymmetry": 0.89, "isotope": "33S", "quadrupole_coupling_size_MHz": 2.9, "highest_NQR_line_MHz": 1.63}, "S10": {"Vzz_1e21_V_per_m2": -3.99, "asymmetry": 0.19, "isotope": "33S", "quadrupole_coupling_size_MHz": 6.69, "highest_NQR_line_MHz": 3.36}, "S11": {"Vzz_1e21_V_per_m2": -2.1, "asymmetry": 0.63, "isotope": "33S", "quadrupole_coupling_size_MHz": 3.52, "highest_NQR_line_MHz": 1.87}, "S12": {"Vzz_1e21_V_per_m2": -2.46, "asymmetry": 0.51, "isotope": "33S", "quadrupole_coupling_size_MHz": 4.12, "highest_NQR_line_MHz": 2.15}}}, "structure": {"cell": {"a": 11.081, "b": 4.005, "c": 21.63, "beta": 101.28}, "sites": [["La", "2e", 0.0913, 0.25, 0.3651], ["La", "2e", 0.1999, 0.25, 0.0362], ["La", "2e", 0.3096, 0.25, 0.2337], ["La", "2e", 0.6987, 0.25, 0.2659], ["Er", "2e", 0.0286, 0.25, 0.8499], ["Er", "2e", 0.1815, 0.25, 0.5465], ["Er", "2e", 0.447, 0.25, 0.9167], ["Er", "2e", 0.5221, 0.25, 0.587], ["S", "2e", 0.0358, 0.25, 0.2296], ["S", "2e", 0.1251, 0.25, 0.6622], ["S", "2e", 0.2538, 0.25, 0.8252], ["S", "2e", 0.3653, 0.25, 0.4647], ["S", "2e", 0.4556, 0.25, 0.1343], ["S", "2e", 0.4926, 0.25, 0.7193], ["S", "2e", 0.6422, 0.25, 0.0138], ["S", "2e", 0.6571, 0.25, 0.4021], ["S", "2e", 0.7469, 0.25, 0.6721], ["S", "2e", 0.7951, 0.25, 0.8648], ["S", "2e", 0.9133, 0.25, 0.5347], ["S", "2e", 0.9424, 0.25, 0.0575]], "relaxed_in": "r²SCAN", "starting_structure": "a calculated one from the Materials Project"}, "ground_state": {"method": "r²SCAN", "program": "our DFT code", "energy_above_hull_meV_per_atom": 0, "magnetic_order_without_4f_moments": "none"}, "notes_on_the_results": {"notes": ["In 10²¹ V/m², Vzz comes out as +6.91 (asymmetry 1.00) at Er1, −6.4 (asymmetry 0.53) at Er2, +7.71 (asymmetry 0.89) at Er3 and −5.01 (asymmetry 0.27) at Er4. That isn't given as a value, since the 4f electrons are frozen as a round shell, which leaves out their own gradient.", "Where the asymmetry is near 1, Vzz's sign and axis say little.", "The remaining notes are on the crystal's structure and ground state.", "At its size, the gap in r²SCAN is typically 20 to 40% too narrow, by our tests, and can be under half the real one."]}, "run_times": {"this_property": ["Our DFT code, r²SCAN single point with electric field gradients (40 atoms, 48 k-points): 35 s on 16 vCPUs (AMD EPYC)."]}}